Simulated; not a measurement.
{"formula": "LaAuInGa2", "space_group": "Imm2", "property": "orbital make-up of the electronic states", "method": {"name": "r²SCAN, with Löwdin's projections of the states", "program": "our DFT code", "known_error": "In our tests on 61 crystals, our DFT code and VASP agreed within 0.05 eV on a centre and 1 point on a share nine times in ten, but another choice of orbitals often changes a share by 10 to 60% of itself, and typically moves a centre by 0.1 eV, or by 0.3 for an early metal's d and 0.7 for a metal's p."}, "notes": ["Our DFT code projects the states on free atoms' orbitals, made orthogonal by Löwdin's method, and our own script averages over energy, so counts and shares are approximate.", "A shell's centre is the mean energy of the middle 80% of its filled states, over all its element's atoms, and its marks are the means around their 10% and 90% points. Its count includes its share of the bonds, so a formally empty shell has one too.", "Energies are from the Fermi level, and states are counted down to −12 eV, or −17 for La 5d, In 5s, In 5p, Ga 4s and Ga 4p. A shell may have gaps between its marks, so its centre is a mean and needn't be a level. Weight in a distant band can pull a mark far out, and the centre too.", "Densities of states are of both spins, and are converged to about 5%, except beside narrow peaks and in dips. Those at the Fermi level are averaged over about 0.1 eV, so beside a steep edge they take in its tail.", "The rest of the states lies in shells that aren't named, such as most elements' outer s, or in no orbital, as between the atoms. Most metals' empty p shells aren't projected on, so their neighbours' counts and shares take in part of that weight.", "The d shell of La is wide enough to take in part of the neighbours' states, so its weight in the filled states and at the Fermi level can be too high.", "The f shell of La is empty in the free atom, so its count is mixed in from other states, and its weight in the filled states and at the Fermi level depends much on the projection.", "These states are calculated without spin–orbit coupling, which would split Au 5d and In 5p."], "values": {"filled_shells": {"La 5d": {"electrons_per_atom": 2.1, "centre_eV": -2.37, "lower_mark_eV": -6.9, "upper_mark_eV": -0.4}, "La 4f": {"electrons_per_atom": 0.2, "centre_eV": -1.58, "lower_mark_eV": -5.1, "upper_mark_eV": -0.2}, "Au 5d": {"electrons_per_atom": 9.5, "centre_eV": -5.32, "lower_mark_eV": -6.4, "upper_mark_eV": -4.1}, "In 5s": {"electrons_per_atom": 1.0, "centre_eV": -6.07, "lower_mark_eV": -9.4, "upper_mark_eV": -1.9}, "In 5p": {"electrons_per_atom": 2.1, "centre_eV": -3.5, "lower_mark_eV": -8.2, "upper_mark_eV": -0.7}, "Ga 4s": {"electrons_per_atom": 1.1, "centre_eV": -6.48, "lower_mark_eV": -9.4, "upper_mark_eV": -2.2}, "Ga 4p": {"electrons_per_atom": 2.2, "centre_eV": -3.18, "lower_mark_eV": -7.5, "upper_mark_eV": -0.7}}, "states_at_the_fermi_level_per_eV_per_atom": 0.26, "mean_states_per_eV_per_atom_in_ranges_from_the_fermi_level": {"−1.5 to 0 eV": 0.45, "−0.3 to 0 eV": 0.33, "0 to 0.3 eV": 0.24, "0 to 1.5 eV": 0.42}, "shares_at_the_fermi_level_percent": {"La 5d": 34, "Ga 4p": 29, "In 5p": 15, "La 4f": 6, "Ga 4s": 5, "Au 5d": 4, "In 5s": 2, "the rest": 6}, "states_at_the_fermi_level_per_eV_per_atom_of_its_element": {"La 5d": 0.44, "La 4f": 0.075, "Au 5d": 0.051, "In 5s": 0.03, "In 5p": 0.19, "Ga 4s": 0.03, "Ga 4p": 0.19}}, "structure": {"cell": {"a": 4.38, "b": 4.491, "c": 11.256}, "sites": [["La", "2a", 0, 0, 0], ["Au", "2a", 0, 0, 0.37], ["In", "2b", 0, 0.5, 0.2371], ["Ga", "2a", 0, 0, 0.5909], ["Ga", "2b", 0, 0.5, 0.7369]], "relaxed_in": "r²SCAN", "starting_structure": "a calculated one from the Alexandria database"}, "ground_state": {"method": "r²SCAN", "program": "our DFT code", "energy_above_hull_meV_per_atom": 12, "magnetic_order": "none"}, "notes_on_the_results": {"notes": ["Within 1.5 eV of the Fermi level the density of states, per eV and atom and averaged over about 0.1 eV, is highest (0.88) at the upper end of that range. Within 1.5 eV of the Fermi level it is lowest (0.23) at +0.25 eV."]}, "run_times": {"this_property": ["Our DFT code, r²SCAN single point with density of states (5 atoms, 9×9×9 k-mesh, 16×16×16 k-mesh for the density of states): 34 s on 16 vCPUs (AMD EPYC)."]}}